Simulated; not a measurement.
{"formula": "CsIrWO6", "space_group": "Imma", "property": "Bader charges", "method": {"name": "r²SCAN, with Bader's analysis of the density", "program": "our DFT code", "known_error": "In our tests on over 100 crystals, our DFT code's and VASP's mean charges of an element differed by 0.01 e in the median, and by about 0.3 e at most, in perchlorates, where our DFT code's match a calculation with all the electrons."}, "notes": ["Sites are numbered by element in the order of the structure's list, and are given only where an element's atoms differ by 0.05 e or more.", "A Bader charge is not an oxidation state: in a salt it's usually smaller, and in an alloy it also counts how the atoms share the space.", "Our own script averages the atoms' charges, and gives any maximum of the density on a bond between two like atoms of a non-metal or metalloid to those atoms.", "Electrons between the atoms, as in an electride, count as an atom's unless the density has a maximum there.", "The values leave out spin–orbit coupling.", "The remaining notes are on the crystal's structure and ground state.", "Without a U, r²SCAN can turn an insulating oxide or halide with moments into a metal.", "The magnetic orders were compared without spin–orbit coupling, which is strong on Ir, and can change which is lowest.", "r²SCAN can give a metal moments that are too large, or that the real one lacks, and can choose the wrong order."], "values": {"mean_charges_e": {"Cs": 0.92, "Ir": 2.17, "W": 3.16, "O": -1.04}, "charges_of_unlike_sites_e": {"O1": -0.89, "O2": -1.16, "O3": -1.05}, "mean_basin_volumes_Å3": {"Cs": 34.7, "Ir": 11.1, "W": 8.6, "O": 13.2}}, "structure": {"cell": {"a": 7.124, "b": 7.305, "c": 10.282}, "sites": [["Cs", "4e", 0, 0.25, 0.6236], ["Ir", "4c", 0.25, 0.25, 0.25], ["W", "4a", 0, 0, 0], ["O", "4e", 0, 0.25, 0.3196], ["O", "4e", 0, 0.25, 0.9381], ["O", "16j", 0.1891, 0.0622, 0.1218]], "relaxed_in": "r²SCAN", "starting_structure": "a calculated one from the Alexandria database"}, "ground_state": {"method": "r²SCAN", "program": "our DFT code", "energy_above_hull_meV_per_atom": 38, "magnetic_order": "antiferromagnetic"}, "notes_on_the_results": {"notes": ["The remaining notes are on the crystal's structure and ground state.", "Spin–orbit coupling takes the ground state's density of states at the Fermi level from 0.33 to 0.22 per eV per atom."]}, "run_times": {"this_property": ["Our DFT code, r²SCAN single point with Bader charges (18 atoms, 7×7×7 k-mesh, spin-polarised): 54 s on 16 vCPUs (AMD EPYC)."]}}